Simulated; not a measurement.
{"formula": "CaAg3In2", "space_group": "C2/m", "property": "relaxed structure and formation energy", "method": {"name": "r²SCAN", "program": "dft", "known_error": "On alloys and other crystals with few anions or none in our tests, it missed measured formation enthalpies by 0.05 eV per atom and volumes by 1.5% on average. Its competing phases and elements may have used any of our builds. Put on one zero, their energies agreed within 0.13 meV per atom in nine of ten, but about one magnetic run in fifty ended in another state."}, "notes": ["A learned potential took the relaxation's first steps, and DFT finished it. No distortion of lower symmetry was looked for, except any that an order of spins or orbitals brings, so the crystal may be unstable against one.", "The hull is built from a list of measured and predicted phases of these elements, in the same method. Most of those were relaxed by a learned potential and then loosely by DFT, which in a few left the potential's cell as it was.", "In our tests the cohesive energies of 22 transition metals missed by 0.4 eV per atom on average, and a compound carries its elements' errors in proportion.", "The states at the Fermi level are averaged over about 0.1 eV.", "A label such as Ag1 counts that element's sites, in the structure's order.", "The formation energy is relative to fcc Ca, fcc Ag and tetragonal In.", "Our list of phases has no other structure of this formula, so none was compared."], "structure": {"cell": {"a": 17.484, "b": 4.681, "c": 6.607, "beta": 102.59}, "sites": [["Ca", "4i", 0.1172, 0, 0.1494], ["Ag", "4i", 0.0708, 0, 0.6481], ["Ag", "4i", 0.3031, 0, 0.0822], ["Ag", "4i", 0.3695, 0, 0.5063], ["In", "4i", 0.232, 0, 0.6605], ["In", "4i", 0.4827, 0, 0.2134]], "relaxed_in": "r²SCAN", "before_relaxation": {"source": "a calculated one from the Alexandria database", "space_group": "C2/m", "cell": {"a": 17.58, "b": 4.718, "c": 6.702, "beta": 102.64}, "sites": [["Ca", "4i", 0.117, 0, 0.1504], ["Ag", "4i", 0.0706, 0, 0.6492], ["Ag", "4i", 0.305, 0, 0.0836], ["Ag", "4i", 0.3695, 0, 0.5099], ["In", "4i", 0.2325, 0, 0.6637], ["In", "4i", 0.483, 0, 0.2125]]}}, "values": {"formation_energy_eV_per_atom": -0.263, "energy_above_hull_meV_per_atom": 34, "cohesive_energy_eV_per_atom": 2.84, "band_gap_eV": 0.0, "states_at_fermi_level_per_eV_per_atom": 0.35, "unenhanced_sommerfeld_coefficient_mJ_per_K2_per_mol_of_atoms": 0.82, "density_g_per_cm3": 7.47, "volume_Å3_per_atom": 21.99, "magnetic_order": "none", "dimensions_of_bonding": 3, "is_polar": false, "nearest_neighbours_Å": {"Ag–In": 2.75, "Ag–Ag": 2.79, "Ca–Ag": 3.23}, "neighbours": {"Ca": "8 Ag at 3.23 to 3.81 Å and 7 In (2 at 3.41, 3 at 3.53 and 2 at 3.55 Å)", "Ag1": "3 In (2 at 2.75 and 1 at 2.80 Å), 3 Ag (1 at 2.80 and 2 at 2.84 Å) and 3 Ca (1 at 3.23, 1 at 3.56 and 1 at 3.81 Å) [2 more Ag at 3.43 Å]", "Ag2": "3 Ag (1 at 2.79 and 2 at 3.04 Å), 4 In (1 at 2.79, 2 at 3.03 and 1 at 3.07 Å) and 3 Ca (2 at 3.27 and 1 at 3.38 Å)", "Ag3": "3 Ag (1 at 2.79 and 2 at 2.84 Å), 5 In at 2.81 to 3.06 Å and 2 Ca at 3.24 Å", "In1": "7 Ag at 2.79 to 3.03 Å, 2 In at 3.31 Å and 3 Ca (1 at 3.53 and 2 at 3.55 Å) [distorted cuboctahedron]", "In2": "5 Ag at 2.75 to 3.07 Å, 1 In at 3.01 Å and 4 Ca (2 at 3.41 and 2 at 3.53 Å)"}, "lowest_mixture_of_other_formulas": [{"formula": "CaIn2", "space_group": "P6_3/mmc", "share_of_atoms": 0.5, "formation_energy_eV_per_atom": -0.594, "structure_is_from": "the Materials Project"}, {"formula": "Ag", "share_of_atoms": 0.5}], "energy_above_that_mixture_meV_per_atom": 34}, "notes_on_the_results": {"notes": ["The relaxed crystal is itself among the listed phases, one from Alexandria.", "No lower state came from starting with parallel spins."]}, "run_times": {"relaxation_and_ground_state": ["The learned potential PET-MAD, first guess at the structure, which DFT may not use (12 atoms): 11 s on 4 vCPUs (AMD EPYC).", "r²SCAN single point, 2 runs (12 atoms): 14 s (128 k-points, light settings) and 16 s (36 k-points, spin-polarised) on 4 vCPUs (AMD EPYC).", "r²SCAN single point, 3 runs (12 atoms): from 14 s (128 k-points, spin-polarised, light settings) to 19 s (360 k-points) on 16 vCPUs (AMD EPYC), summing to 48 s.", "r²SCAN relaxation, 2 runs (12 atoms): 25 s (196 k-points, 5 steps) and 36 s (360 k-points, 6 steps) on 16 vCPUs (AMD EPYC).", "r²SCAN single point with band energies (12 atoms, 196 k-points, bands at 241 k-points): 21 s on 16 vCPUs (AMD EPYC).", "Together these used 37 vCPU-minutes."]}}